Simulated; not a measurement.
{"film": "amorphous InGaZnO₄ of low density (5.24 g/cm³)", "defect": "one added H", "method": "Plane-wave PAW DFT in VASP 6.6.1, with the potentials In_d, Ga_d_GW, Zn, O and H, at 450 eV, in a periodic amorphous cell of about 72 metal atoms, made self-consistent at the one k-point (¼, ¼, ¼). Each run begins with a rough one in PBEsol, which in a charged cell gives a BRMIX warning, as it starts from neutral atoms. Every run is a single point at a structure that r²SCAN relaxed in our DFT code, in a cell that a learned potential had quenched. A defect's structure is a minimum from a search about one site. It needn't be the lowest there, nor its charge the stable one. The cell has one defect for about 100 O, and a uniform background cancels any charge. Its O are matched to the perfect film's by the least movement, which also names any vacant site, and a distance from the defect is from the nearest of that site and its H. r²SCAN and LAK are meta-GGAs, and HSE06 is a screened hybrid. A quadrupole coupling, as NMR sees it, is C_Q = eQV_zz/h, where V_zz is the largest principal value in size of the electric field gradient at the nucleus, with the atoms at rest and no spin. η is that tensor's asymmetry, from 0 to 1, and near 1 the sign of C_Q means little. Q is 2.85783 for ²H, −25.58 for ¹⁷O, 772 for ¹¹⁵In, 107 for ⁷¹Ga and 122 for ⁶⁷Zn, in mb (Pyykkö, Mol. Phys. 116, 1328, 2018), the last good to 8%. The cores are frozen, so their polarisation is left out. The atoms described are any H, any hydroxyl's O, the nearest metal to any H on metal and, where electrons are trapped, the nearby metal or pair of metals whose spheres gain most s electrons in r²SCAN. Beside an H, those must also match the metals that hold the electrons in our DFT code. If that leaves no O or no metal, the most changed one is added, which is that within 4 Å whose 1s level the defect moves most, up or down. In, Ga and Zn count as bonded to O within 2.65, 2.35 and 2.5 Å, and to H within 2.45, 2.2 and 2.25, and H to O within 1.3.", "film's_making": "The film is modelled by 8 cubic, periodic and stoichiometric cells of 168 atoms, with no surface and no hydrogen of their own. A learned potential cooled each from a melt, at 10 K/ps from 1,900 to 700 K, in a swollen box that it then released, which left it less dense, with wider voids. r²SCAN relaxed the cells to zero pressure, though a cube keeps a shear stress of about 1 GPa, and aged them: it put a vacancy (neutral, and +2) or a proton at each O, or a hydride beside each metal atom, relaxed, undid that and relaxed again, and kept any form that was over 0.04 eV lower with no O–O or metal–metal bond. A wider search can still find lower ones. A sputtered or ALD film isn't made so, and its structure may differ.", "known_errors": "Against PySCF's r²SCAN with all electrons in 11 small molecules, the gradients at In, Ga and Zn were on average 10 to 12% too small with the usual potentials, and 2 to 4% with semicore ones, which free the next s and p shells. With either they were about 4% too small at O, and 3% too large at H. In four cells of amorphous InGaZnO₄, semicore potentials raised In's by 10%, Ga's by 9% and Zn's by 4%. No value here is corrected for that. In five defects' cells with the usual potentials, a cutoff of 600 eV or four k-points moved an element's in r²SCAN by under 1% on average. No larger cell was tried, and no second code has repeated a film.", "lab_check": "Against seven measured couplings of Zn, Ga and O in crystalline oxides and hydroxides, r²SCAN's median miss was 20%, which misses our bar of 15%, LAK's 20% and HSE06's 18%. r²SCAN's were 20 to 26% too small at three Ga, 43% at the one Zn, and up to 17% too large at three O. With semicore potentials, which we tried afterwards, its median miss was 18%. We found none at In or H, or in a film.", "series": "Quadrupole couplings: added H atoms in amorphous InGaZnO₄ of low density (5.24 g/cm³)", "cell": {"name": "cell 4, site 157", "atoms_with_no_defect": "In24 Ga24 Zn24 O96", "side_Å": 13.5, "film's_density_g/cm³": 5.24}, "charge": "−1", "hydrogen_is": "H on metal", "atoms_within_4_Å_of_the_defect_or_described_below,_by_their_numbers_in_this_cell,_xyz_in_Å": "H 168: 0.00 0.00 0.00; Zn 55: -0.52 1.43 0.49; Zn 69: -1.86 -1.68 -0.74; Ga 36: -0.74 0.71 -2.50; O 150: -0.91 -1.13 -2.29; O 118: -1.41 -2.05 1.13; O 157: -1.56 1.92 -1.41; O 88: 0.75 2.61 1.23; O 74: 1.06 1.07 -2.59; O 160: -2.35 1.29 1.33; Zn 61: 0.69 -2.21 -2.01; In 18: 2.71 0.54 -1.38; O 89: 3.02 0.70 0.61; O 140: 2.34 -1.49 -1.55; In 10: 0.34 -2.96 1.39; Zn 58: -3.25 1.22 -0.54; In 23: -2.91 -0.76 1.84; O 145: -3.50 -0.66 -0.23; In 21: 2.34 1.85 2.25; O 104: 0.67 -3.68 -0.57; O 111: 2.38 -2.61 1.55", "about_this_form": ["This form came from a search for H on metal, which usually isn't the lowest at this charge: in r²SCAN a hydroxyl beside a metal–metal bond is often lower."], "nuclei": [{"nucleus": "²H of atom 168", "is": "an H on metal", "neighbours_(and_how_many_O_each_metal_has)": "Zn at 1.60 Å (3 O); nearest O at 2.71 and 2.73 Å", "C_Q_MHz": {"r²SCAN": 0.056, "LAK": 0.058, "HSE06": 0.057}, "η": {"r²SCAN": 0.04, "LAK": 0.04, "HSE06": 0.04}}, {"nucleus": "¹⁷O of atom 157", "is": "the most changed O within 4 Å", "neighbours_(and_how_many_O_each_metal_has)": "Ga at 1.83 Å (4 O), Zn at 2.03 Å (4 O), Zn at 2.03 Å (4 O), Zn at 2.22 Å (3 O)", "from_the_defect_Å": 2.85, "in_the_perfect_film": "Ga at 1.83 Å (4 O), Zn at 2.06 Å (4 O), Zn at 2.07 Å (4 O), Zn at 2.15 Å (4 O)", "moved_from_there_Å": 0.06, "in_the_perfect_film_in_r²SCAN": {"C_Q_MHz": 3.3, "η": 0.77}, "C_Q_MHz": {"r²SCAN": 3.33, "LAK": 3.03, "HSE06": 3.45}, "η": {"r²SCAN": 0.67, "LAK": 0.72, "HSE06": 0.69}}, {"nucleus": "⁶⁷Zn of atom 55", "is": "the nearest metal to an H on metal", "neighbours": "O at 1.88, 2.02 and 2.22 Å; H at 1.60 Å; nearest metal Zn at 2.92 Å", "from_the_defect_Å": 1.6, "in_the_perfect_film": "O at 1.85, 1.91, 2.09 and 2.15 Å; nearest metal Zn at 2.84 Å", "moved_from_there_Å": 0.95, "in_the_perfect_film_in_r²SCAN": {"C_Q_MHz": -33.5, "η": 0.58}, "C_Q_MHz": {"r²SCAN": 31.4, "LAK": 32.0, "HSE06": 32.5}, "η": {"r²SCAN": 0.65, "LAK": 0.64, "HSE06": 0.68}}], "other_atoms_within_4_Å": {"columns": "the atom (and its neighbours), its distance from the defect in Å, C_Q in MHz in the perfect film in r²SCAN, the same here in r²SCAN, LAK and HSE06, and η here in r²SCAN", "rows": ["Zn 69 (4 O) 2.61 19.4 17.3 17.6 17.7 0.92", "Ga 36 (4 O) 2.70 16.8 18.0 18.2 18.7 0.76", "O 150 (Ga2Zn2) 2.71 3.22 3.06 2.89 3.16 0.40", "O 118 (In2Zn) 2.73 4.79 5.61 5.13 5.84 0.88", "O 88 (InZn2) 2.98 4.35 4.74 4.31 5.02 0.16", "O 74 (In2Ga) 3.00 5.65 5.50 5.05 5.78 0.41", "O 160 (In2Zn2) 3.00 2.75 -2.34 -2.07 -2.48 0.43", "Zn 61 (4 O) 3.06 -25.5 -24.4 -24.5 -25.4 0.19", "In 18 (5 O) 3.09 147 165 162 174 0.75", "O 89 (In3) 3.16 4.72 4.85 4.29 5.14 0.52", "O 140 (In2Zn) 3.18 -4.99 -4.81 -4.45 -5.10 0.85", "In 10 (4 O) 3.29 289 343 335 364 0.89", "Zn 58 (4 O) 3.51 28.7 25.4 25.9 25.9 0.71", "In 23 (5 O) 3.52 224 210 204 221 0.68", "O 145 (InGaZn2) 3.57 -2.52 -2.65 -2.50 -2.67 0.17", "In 21 (5 O) 3.74 213 196 194 207 0.76", "O 104 (In2Zn2) 3.78 2.62 2.30 2.12 2.40 0.23", "O 111 (In3Zn) 3.86 2.21 2.53 2.27 -2.70 0.97"]}, "run_times": ["r²SCAN ground state, with core levels and field gradients, in VASP, 2 runs (168 to 169 atoms): 655 to 876 s each on 16 vCPUs (AMD EPYC).", "LAK ground state, with core levels and field gradients, in VASP (169 atoms): 797 s on 16 vCPUs (Intel Xeon).", "HSE06 ground state, with core levels and field gradients, in VASP (169 atoms): 3,227 s on 16 vCPUs (Intel Xeon)."]}